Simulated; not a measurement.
{"formula": "Sr2MgAu3Ga4", "space_group": "P-4m2", "property": "plasma frequency and Fermi velocity", "method": {"name": "r²SCAN", "program": "The DFT code and BoltzTraP2 26.3.1", "known_error": "In our tests on 28 metals, its plasma frequencies missed the measured ones by 13% in the median and were mostly too high, most of all in the magnets Fe and FeSn, at 1.7 and 2.6 times the measured."}, "notes": ["BoltzTraP2 interpolated the bands from 594 irreducible k-points. The sums over the Fermi surface are at 300 K, without spin–orbit coupling. The plasma frequency is Drude's, unscreened. All electrons are taken to have one mean free path λ, which isn't calculated. Correlations that make electrons heavier are left out."], "values": {"plasma_frequency_eV": 5.25, "rms_fermi_velocity_1e5_m_per_s": 7.05, "resistivity_times_mean_free_path_1e-16_ohm_m2": 12.9, "lowest_plasma_frequency_eV": 4.3, "highest_plasma_frequency_eV": 5.67, "resistivity_times_mean_free_path_along_best_axis_1e-16_ohm_m2": 10.7, "resistivity_times_mean_free_path_along_worst_axis_1e-16_ohm_m2": 21.6}, "structure": {"cell": {"a": 4.407, "c": 11.162}, "sites": [["Sr", "2g", 0, 0.5, 0.2563], ["Mg", "1a", 0, 0, 0], ["Au", "1b", 0.5, 0.5, 0], ["Au", "2g", 0, 0.5, 0.6281], ["Ga", "1c", 0.5, 0.5, 0.5], ["Ga", "1d", 0, 0, 0.5], ["Ga", "2g", 0, 0.5, 0.8597]], "relaxed_in": "r²SCAN", "starting_structure": "a calculated one from the Alexandria database"}, "ground_state": {"method": "r²SCAN", "program": "dft", "energy_above_hull_meV_per_atom": 58, "magnetic_order": "none"}, "notes_on_the_results": {"notes": ["The plasma frequency is 5.67 eV in the ab plane and 4.30 along c, with a root mean square of 5.25. On their own k-mesh, these sums have 0.46 states per eV and atom at the Fermi level.", "The resistivity times λ is 10.7 × 10⁻¹⁶ Ω m² in the ab plane and 21.6 along c, with a harmonic mean of 12.9."]}, "run_times": {"this_property": ["r²SCAN single point with band energies (10 atoms, 196 k-points, bands at 50 k-points): 37 s on 4 vCPUs (AMD EPYC).", "r²SCAN single point with band energies, 6 runs (10 atoms, 196 k-points): from 17 s (bands at 105 k-points) to 49 s (bands at 320 k-points) on 16 vCPUs, summing to 3.5 min.", "BoltzTraP2, band interpolation and Boltzmann transport, 4 runs (10 atoms, 7 bands): from 8 s (50 irreducible k-points) to 14 s (594 irreducible k-points) on 4 vCPUs (AMD EPYC), summing to 40 s.", "Together these used 60 vCPU-minutes."]}}